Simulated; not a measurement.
{"formula": "Fe2P5O16", "space_group": "P2/c", "property": "electric field gradients and quadrupole couplings", "method": {"name": "r²SCAN+U (U = 2.5 eV on Fe)", "program": "dft", "known_error": "In our tests on 74 crystals, none a known magnet or with a U, 83 quadrupole couplings lay typically 10% from the measured ones, but small ones can be far off, and in four salts with nearly degenerate d orbitals Fe's Mössbauer splittings were mostly 1.6 to 3 times too large."}, "notes": ["The gradients are for atoms at rest. Vzz is the tensor's principal value of largest size. A coupling is the size of eQVzz/h, for the isotope's tabulated quadrupole moment Q (Stone, IAEA, INDC(NDS)-0833, 2021). A site's number counts its element's sites in the structure's order.", "The gradients are those of the magnetic state, whose order, uneven filling of the orbitals or slight distortion can give a site a gradient or an asymmetry that the structure's symmetry forbids. Where it makes a site's atoms differ, the largest is given. An NQR line leaves out the hyperfine field of that order, which would split it.", "The remaining notes are on the crystal's structure and ground state.", "r²SCAN+U can choose the wrong magnetic order, or give one to a crystal that really has none."], "caution": "Some of these results are doubtful; see the notes after them.", "values": {"sites": {"Fe": {"Vzz_1e21_V_per_m2": 1.24, "asymmetry": 0.62}, "P1": {"Vzz_1e21_V_per_m2": -6.82, "asymmetry": 0.4}, "P2": {"Vzz_1e21_V_per_m2": 5.3, "asymmetry": 0.17}, "P3": {"Vzz_1e21_V_per_m2": -6.11, "asymmetry": 0.57}, "O1": {"Vzz_1e21_V_per_m2": 8.83, "asymmetry": 0.9, "Vzz_axis": "at 21° to its shortest bond (to P)", "isotope": "17O", "quadrupole_coupling_size_MHz": 5.46, "highest_NQR_line_MHz": 1.47}, "O2": {"Vzz_1e21_V_per_m2": 9.49, "asymmetry": 0.31, "Vzz_axis": "towards a neighbouring P", "isotope": "17O", "quadrupole_coupling_size_MHz": 5.87, "highest_NQR_line_MHz": 1.73}, "O3": {"Vzz_1e21_V_per_m2": 9.51, "asymmetry": 0.3, "Vzz_axis": "at 13° to its shortest bond (to P)", "isotope": "17O", "quadrupole_coupling_size_MHz": 5.89, "highest_NQR_line_MHz": 1.74}, "O4": {"Vzz_1e21_V_per_m2": 13.7, "asymmetry": 0.35, "Vzz_axis": "at 24° to its shortest bond (to P)", "isotope": "17O", "quadrupole_coupling_size_MHz": 8.47, "highest_NQR_line_MHz": 2.49}, "O5": {"Vzz_1e21_V_per_m2": 13.8, "asymmetry": 0.39, "Vzz_axis": "at 22° to its shortest bond (to P)", "isotope": "17O", "quadrupole_coupling_size_MHz": 8.52, "highest_NQR_line_MHz": 2.49}, "O6": {"Vzz_1e21_V_per_m2": 8.02, "asymmetry": 0.82, "Vzz_axis": "at 16° to its shortest bond (to P)", "isotope": "17O", "quadrupole_coupling_size_MHz": 4.97, "highest_NQR_line_MHz": 1.35}, "O7": {"Vzz_1e21_V_per_m2": 8.87, "asymmetry": 0.54, "Vzz_axis": "at 12° to its shortest bond (to P)", "isotope": "17O", "quadrupole_coupling_size_MHz": 5.49, "highest_NQR_line_MHz": 1.57}, "O8": {"Vzz_1e21_V_per_m2": 9.12, "asymmetry": 0.33, "Vzz_axis": "at 12° to its shortest bond (to P)", "isotope": "17O", "quadrupole_coupling_size_MHz": 5.64, "highest_NQR_line_MHz": 1.66}}}, "structure": {"cell": {"a": 5.028, "b": 6.733, "c": 18.758, "beta": 90.38}, "sites": [["Fe", "4g", 0.2495, 0.1827, 0.4068], ["P", "2e", 0, 0.261, 0.25], ["P", "4g", 0.2408, 0.1278, 0.578], ["P", "4g", 0.261, 0.4623, 0.1312], ["O", "4g", 0.0428, 0.0534, 0.9305], ["O", "4g", 0.0654, 0.3626, 0.0829], ["O", "4g", 0.1473, 0.1431, 0.3048], ["O", "4g", 0.2019, 0.4092, 0.2127], ["O", "4g", 0.2179, 0.3065, 0.6347], ["O", "4g", 0.3437, 0.2152, 0.509], ["O", "4g", 0.425, 0.0212, 0.1122], ["O", "4g", 0.4499, 0.4251, 0.3821]], "relaxed_in": "r²SCAN+U (U = 2.5 eV on Fe)", "starting_structure": "a calculated one from the Materials Project"}, "ground_state": {"method": "r²SCAN+U", "program": "dft", "energy_above_hull_meV_per_atom": 43, "magnetic_order": "ferromagnetic", "kind_of_order_is_decided_in_this_method": false}, "notes_on_the_results": {"notes": ["By Löwdin's projections, O3's p orbital along the axis of Vzz holds 1.56 electrons, and the two across it 1.77 each on average; O4's p orbital along the axis of Vzz holds 1.48 electrons, and the two across it 1.81 each on average; O5's p orbital along the axis of Vzz holds 1.48 electrons, and the two across it 1.80 each on average. These counts move charge from anions to cations, so they compare only between sites with like neighbours, and to about 0.03 electron. In our tests such counts followed large changes of a gradient, but not always those of about 10%.", "At Fe, P1, P2 and P3, a coarser mesh of k-points may change the gradient by up to a quarter, or by 0.04 × 10²¹ V/m² where it is small.", "Where the asymmetry is near 1, Vzz's sign and axis say little.", "The remaining notes are on the crystal's structure and ground state.", "The magnetic order is undecided, since the lowest states are too close to rank with confidence.", "The electrons with a U may settle in several states, and this is the lowest that a search found in this cell.", "The ground state's Fermi level lies about 0.2 eV below a gap of about 2.6 eV, with 2 holes between them for every 46 atoms. A functional without exact exchange, or a high symmetry, can spread out a carrier that the real crystal traps.", "The crystal comes out as a metal with its U, which suits insulators: a U favours moments, and an order of charges or orbitals that would open a gap can be missed."]}, "run_times": {"this_property": ["r²SCAN+U single point with electric field gradients, 2 runs (46 atoms, spin-polarised): 86 s (84 k-points) and 2.4 min (168 k-points) on 16 vCPUs (AMD EPYC).", "r²SCAN+U single point (46 atoms, 192 k-points, spin-polarised): 4.3 min on 16 vCPUs (AMD EPYC).", "Together these used 2.2 vCPU-hours."]}}